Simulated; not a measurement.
{"formula": "LiBr", "space_group": "Fm-3m", "property": "the optical frequencies, with the atoms that move in each", "method": {"name": "lattice dynamics at Γ, starting from the crystal as relaxed in SCAN", "program": "VASP 6.6.1", "run_in": "SCAN", "as_run": ["VASP calculated the vibrations at Γ from displacements in SCAN, for the relaxed crystal."], "in_general": "The harmonic frequencies at the zone centre of the primitive cell are calculated in the ground state's own method and magnetic order, for a metal or an insulator. They leave out the longitudinal shift, anharmonicity and the rest of the zone, so they can't show that a crystal is stable. Against 15 or more crystals' measurements, r²SCAN's and HSE06's highest frequency was typically 2 or 3% off, more if soft. Our DFT code gives the force constants, or VASP the forces on displaced atoms, from which our own scripts take them. The scripts impose the crystal's symmetry and the acoustic sum rule, and find the modes."}, "notes": ["VASP calculated the vibrations at Γ from displacements in SCAN, for the relaxed crystal."], "structure": {"cell": {"a": 5.465}, "sites": [["Li", "4a", 0, 0, 0], ["Br", "4b", 0.5, 0.5, 0.5]], "relaxed_in": "SCAN", "starting_structure": "a measured one from the Crystallography Open Database"}, "values": {"lowest_optical_vibration_at_Γ_in_cm⁻¹": 149, "highest_vibration_at_Γ_without_the_longitudinal_shift_in_cm⁻¹": 149}, "notes_on_the_results": {"notes": ["Optical vibrations at Γ in cm⁻¹: 149 (×3). Its kinetic energy is 92% Li. In a polar crystal these are the transverse frequencies.", "Each element's frequency in cm⁻¹, if one of its atoms moved in every primitive cell, all in step, with the other atoms held, as a root mean square over sites and directions: Li 143 and Br 42. That leaves out the forces between an atom and its own copies, the nearest 3.9 Å away, so an atom that moved alone could be far faster. The root mean square of all the frequencies at Γ, with the three acoustic ones as zero, is 106 cm⁻¹."]}, "run_times": {"this_calculation": ["VASP, SCAN forces in one displaced cell for Γ phonons, 4 runs (2 atoms, 6×6×6 k-mesh): 16 to 23 s each on 16 vCPUs (AMD EPYC), summing to 77 s."]}}